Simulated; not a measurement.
{"formula": "Mg3HgSe4", "space_group": "P-43m", "property": "piezoelectric response", "method": {"name": "r²SCAN+rVV10, from the Berry phases and stresses of strained cells, the Born charges and the vibrations at Γ, at 0 K, with the response to a field in r²SCAN", "program": "dft", "known_error": "In our tests of r²SCAN on three crystals like wurtzite, d₃₃ was 2 to 20% from the measured one, and a soft crystal's coefficients, or those whose electrons' and atoms' parts largely cancel, can be much further off."}, "notes": ["The coefficients are the independent ones of one domain, in Voigt's notation, with x along a and y in the plane of a and b. e is for a held strain, and d for a free crystal.", "The values leave out spin–orbit coupling.", "The remaining notes are on the crystal's structure and ground state.", "The gap in r²SCAN+rVV10 is typically 20 to 30% too narrow, by our tests.", "With spin–orbit coupling a gap in r²SCAN+rVV10 is usually too narrow, so it needn't be nearer the real one than the gap without."], "structure": {"cell": {"a": 5.979}, "sites": [["Mg", "3c", 0, 0.5, 0.5], ["Hg", "1a", 0, 0, 0], ["Se", "4e", 0.2575, 0.2575, 0.2575]], "relaxed_in": "r²SCAN+rVV10", "starting_structure": "a calculated one, made by putting other elements into a structure from the Materials Project or the Crystallography Open Database and relaxing it with the learned potential PET-OMat"}, "values": {"largest_longitudinal_e_C_per_m2": 0.31, "largest_longitudinal_d_pC_per_N": 6.7, "largest_shear_d_pC_per_N": 11.6, "size_of_hydrostatic_d_pC_per_N": 0.0, "largest_longitudinal_g_mV_m_per_N": 79.0, "largest_thickness_coupling_k2_percent": 1.4, "largest_shear_thickness_coupling_k2_percent": 3.7, "largest_clamped_film_e31f_C_per_m2": 0.29, "largest_harvesting_figure_GPa": 1.0, "e_C_per_m2": {"e14": 0.27}, "d_pC_per_N": {"d14": 11.6}, "elastic_constants_GPa": {"C11": 62.9, "C12": 45.4, "C44": 23.4}}, "ground_state": {"method": "r²SCAN+rVV10", "program": "dft", "energy_above_hull_meV_per_atom": 31, "magnetic_order": "none"}, "notes_on_the_results": {"notes": ["The longitudinal e is largest in size along [111], at +0.31 C/m². Of that, −0.62 comes from the electrons with the atoms held, and +0.93 from the atoms' shifts, to which the vibration at 282 cm⁻¹ (77% Mg and 23% Se, by kinetic energy) gives +0.54.", "A plate's most nearly longitudinal thickness vibration has a coupling k² of up to 1.4%, with the plate's normal along [111]. Along it, the static permittivity with the cell held is 9.2, and the stiffness against stretching is 82 GPa. A shear thickness vibration's k² is up to 3.7%, with the normal along [110]. Its motion is along (x, y, z) = (0.00, 0.00, 1.00), with an e of 0.27 C/m² in size and a stiffness at zero field of 23.4 GPa. The static permittivity along that normal is 9.2.", "In a film that its substrate holds in the plane, the transverse coefficient e₃₁,f, which is the charge on its faces for a stretch in the plane, is up to 0.29 C/m² in size, with the film's normal along [111]. With that normal, e₃₁,f is −0.29 C/m² for any stretch in the plane. Of the −0.29, +0.58 comes from the electrons with the atoms held, and −0.87 from the atoms' shifts, to which the vibration at 282 cm⁻¹ (77% Mg and 23% Se, by kinetic energy) gives −0.51. The harvesting figure e₃₁,f²/ε is up to 1.0 GPa, with the normal along [111], where the film's relative permittivity is 9.3.", "In size, the largest longitudinal d is 6.7 pC/N, along [111]. The largest voltage coefficient g of a plate with electrodes on its faces, which is d over the free crystal's permittivity, both along its normal, is 79.0 mV m/N, along [111]. The largest shear coefficient of any cut is 11.6 pC/N in size, with the field along [001], and the shear in the plane normal to the field. The crystal isn't polar, so an equal pressure on all sides gives no polarisation."]}, "run_times": {"this_property": ["r²SCAN+rVV10 finite-difference Γ-point phonons with their ground state (8 atoms, 5×5×5 k-mesh): 34 s on 16 vCPUs (AMD EPYC).", "r²SCAN DFPT permittivity and Born charges with their ground state (8 atoms, 5×5×5 k-mesh, further k-points of its own for the field's response): 42 s on 4 vCPUs (Intel Xeon 6975P-C).", "r²SCAN+rVV10 single point with Berry-phase polarisation, 3 runs (8 atoms, 6×6×6 k-mesh): 47 to 85 s each on 4 vCPUs (AMD EPYC), summing to 3.6 min.", "Together these used 26 vCPU-minutes."]}}